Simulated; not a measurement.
{"material": "amorphous SiO₂/largely crystalline HfO₂ with an oxide layer of 75% Y and 25% Rb", "family": "dipole layers between amorphous silica and largely crystalline hafnia", "design": {"dopant": "Y", "codopant": "Rb", "share": 25}, "added_cations_1e14_per_cm2": {"Rb": 1.81, "Y": 5.44}, "method": "Learned potentials made this structure. NEP89 quenched the two films, and PET-MAD relaxed them, and then, with every mass set to 25 u, melted the middle of the stack at 5000 K, held it at 3200 K for 4.5 ps, cooled it to 1400 K in 9 ps and then to 100 K, and relaxed it. r²SCAN at 500 eV (PAW, Γ point, dipole correction) then relaxed it for up to 12 steps, towards 0.12 eV/Å. Atoms tagged 0 stayed where the potentials put them, and those tagged 2 moved as one body. The undoped stacks' and crystalline oxides' values were calculated beforehand in the DFT code, with the same PAW files. A threshold shift is the vacuum step of a blank, which is the same stack with a layer of HfO₂, less this stack's.", "check_against_measurements": "This method missed its check: for six elements, differences between mean shifts were 0.32 V off, where 0.25 was allowed and predicting no change gives 0.44. That supports a large change's direction, and not its size. The other quantities are unchecked. No measured shift was compared for Rb. Measured with Y alone, in other stacks: −0.14 V for 0.1 nm of its oxide, and −0.22 V for 0.7 nm (Zheng et al., IEEE Transactions on Electron Devices, 2022).", "limits": "There is no silicon channel, gate metal or fixed charge, and the layer was put at the interface by hand. The potentials have no explicit long-range electrostatics. PET-MAD's energies favour large dipoles more than r²SCAN's do, so it probably exaggerates differences between layers. The slab's free faces can set its gap. The melt's height is fixed by an assumed volume for each oxide, which the added thickness mostly repeats.", "note": "This is one small glass. Its step scatters from glass to glass by 0.6 to 1.2 V, depending on the layer, so only the mean of many is a prediction. A state's shares are as the DFT code divides it among the atoms, and another division would give other shares.", "zero_of_the_shifts": "The blank only adds HfO₂ to HfO₂, which should shift nothing, yet its vacuum step lies 0.26 ± 0.05 V from that of the stack with no layer, for an unknown cause. So the zero of these shifts is unsure by about that much, and those from the blank were mostly more negative than the measured ones.", "threshold_shift_of_all_cells_V": {"mean": -1.014, "standard_error": 0.09, "cells": 125, "mean_from_the_stack_with_no_layer": -0.749}, "r2SCAN": {"vacuum_step_hafnia_less_silica_eV": 1.343, "slab_gap_eV": 2.612, "highest_filled_state_shares": {"O": 0.95, "Si": 0.0, "Hf": 0.05, "Y": 0.0, "Rb": 0.0}, "lowest_empty_state_shares": {"O": 0.61, "Si": 0.37, "Hf": 0.0, "Y": 0.0, "Rb": 0.02}, "threshold_shift_V": -2.962, "largest_force_left_eV_per_angstrom": 0.118, "dopants": {"Rb": {"effective_coordination_number": 5.2, "oxygen_bond_angstrom": 2.82, "share_of_its_oxygens_on_Si": 1.0, "share_of_its_oxygens_on_Hf": 0.18}, "Y": {"effective_coordination_number": 6.45, "oxygen_bond_angstrom": 2.316, "share_of_its_oxygens_on_Si": 0.36, "share_of_its_oxygens_on_Hf": 0.79}}, "Si_O_Si_bridges": 40, "oxygens_on_one_Si": 16, "O_O_bonds": 0}, "structure_from_the_learned_potentials": {"cell_angstrom": [10.5, 10.5, 30.0], "elements": "O O O O O O Si Si O Si Si O Si Si O O O Si O O O O O Si O Si O O O O O O Si O O Si Si Si O Si O O O O Si O O O Si O O Si Si Si O Si O O O Si O Si O O O Si O O O Si O O O Hf O Hf O O Hf O O O O O Hf Hf O O O O O O Hf O Hf O O O O Hf O O O O O O Hf Hf Hf Hf O O Hf O O O Hf Hf O O O Hf O O O Hf Hf Hf O Hf O O O Hf Hf O O Hf O O O O O Hf O O Y Rb Y Y O Rb O O Y O O O Y O O Y", "tags": "010010110101110000001111100001100101110110010101000011100010001111111111211221122212122212112112111122211112121122222122212122222121121112112111111111111111111111", "positions_angstrom": [[6.141, 8.973, 7.769], [0.438, 1.807, 12.684], [9.391, 1.949, 9.529], [10.166, 5.298, 6.723], [0.986, 7.91, 10.428], [6.963, 2.756, 8.882], [8.342, 3.177, 9.654], [0.699, 8.641, 16.377], [1.742, 6.793, 5.951], [4.91, 1.075, 11.945], [8.683, 5.002, 7.329], [8.982, 0.384, 11.592], [6.809, 5.371, 14.771], [6.126, 9.163, 15.891], [5.403, 3.307, 6.924], [3.148, 7.397, 8.128], [1.824, 9.548, 8.452], [3.17, 6.574, 6.723], [3.683, 3.306, 8.902], [4.172, 9.455, 9.519], [5.411, 10.042, 11.541], [9.224, 0.343, 14.161], [7.049, 4.064, 13.725], [3.308, 3.33, 10.47], [1.224, 7.166, 12.88], [0.199, 6.823, 6.474], [8.494, 9.266, 7.045], [4.538, 7.1, 5.995], [6.724, 8.22, 5.474], [4.008, 1.934, 10.914], [2.604, 3.003, 13.622], [7.877, 6.436, 7.108], [0.592, 8.653, 9.039], [1.801, 3.309, 11.065], [10.077, 9.801, 9.523], [9.047, 0.42, 9.994], [1.474, 8.418, 11.939], [4.456, 8.814, 10.963], [7.638, 0.006, 9.284], [6.834, 3.62, 12.201], [4.911, 8.538, 16.806], [3.407, 5.007, 6.975], [8.854, 4.558, 8.903], [0.46, 4.453, 13.107], [5.357, 8.448, 6.412], [7.915, 6.463, 14.334], [4.016, 9.436, 6.754], [3.905, 0.683, 13.144], [8.147, 7.855, 6.263], [7.968, 3.675, 6.644], [6.979, 1.038, 6.936], [7.304, 10.127, 7.757], [3.212, 1.563, 14.287], [5.123, 5.664, 10.442], [7.56, 8.714, 16.51], [4.506, 4.257, 7.891], [0.11, 7.644, 7.876], [5.345, 5.358, 8.804], [5.106, 7.286, 10.808], [3.329, 9.028, 8.203], [9.567, 7.525, 5.495], [6.842, 2.643, 7.272], [8.174, 3.41, 11.255], [0.182, 10.178, 16.451], [3.104, 8.688, 11.863], [10.085, 0.439, 12.848], [3.807, 4.834, 10.93], [2.131, 0.85, 15.161], [6.258, 4.936, 11.359], [1.268, 3.165, 12.619], [0.644, 9.715, 12.445], [4.42, 2.24, 15.13], [10.391, 3.514, 24.524], [3.659, 4.12, 15.525], [8.707, 10.402, 18.5], [10.39, 10.204, 22.999], [5.14, 9.086, 22.711], [6.932, 5.475, 20.655], [4.904, 6.511, 20.346], [5.139, 6.364, 22.512], [5.14, 3.834, 22.702], [6.888, 3.515, 24.522], [4.805, 3.738, 17.033], [8.64, 9.089, 22.706], [5.007, 1.198, 20.434], [6.89, 4.953, 22.992], [10.392, 6.32, 24.464], [10.388, 1.071, 24.476], [6.731, 10.463, 20.876], [1.639, 9.084, 22.707], [0.043, 7.592, 20.428], [10.402, 5.061, 20.912], [1.639, 7.612, 24.096], [1.16, 2.454, 18.958], [0.694, 5.965, 14.463], [8.641, 3.839, 22.71], [10.194, 2.301, 16.821], [2.311, 8.526, 16.382], [0.061, 10.431, 20.87], [7.022, 9.474, 19.215], [5.147, 1.113, 22.515], [8.64, 6.366, 22.509], [3.387, 8.76, 24.526], [7.254, 2.368, 17.187], [0.041, 7.922, 17.69], [3.054, 7.539, 19.83], [5.376, 1.697, 17.114], [1.64, 2.365, 24.1], [8.839, 6.218, 20.358], [5.139, 7.613, 24.099], [1.574, 5.187, 18.695], [5.143, 5.586, 14.76], [10.392, 4.951, 22.993], [3.39, 6.318, 24.468], [1.644, 6.361, 22.51], [10.388, 8.761, 24.523], [3.39, 10.198, 22.998], [10.175, 9.234, 19.273], [6.889, 6.321, 24.467], [6.89, 8.762, 24.524], [8.641, 1.119, 22.515], [1.725, 1.081, 20.364], [1.642, 3.832, 22.706], [10.299, 5.2, 16.079], [3.391, 3.512, 24.523], [3.391, 4.95, 22.993], [8.639, 7.616, 24.094], [5.141, 2.367, 24.097], [3.392, 1.07, 24.467], [0.195, 4.072, 17.711], [1.636, 1.112, 22.518], [8.327, 7.904, 19.326], [5.536, 8.189, 19.55], [6.89, 10.204, 23.0], [1.458, 1.253, 17.078], [3.318, 2.352, 20.62], [5.525, 2.67, 19.221], [8.64, 2.366, 24.101], [3.331, 5.161, 20.895], [1.466, 10.247, 18.712], [6.894, 1.072, 24.475], [3.429, 10.336, 20.676], [8.991, 5.125, 18.533], [1.6, 6.279, 20.384], [5.639, 8.644, 14.434], [7.169, 5.211, 16.351], [8.626, 0.771, 16.337], [7.704, 8.744, 12.9], [8.746, 6.813, 16.598], [3.891, 7.597, 15.106], [6.256, 0.286, 15.896], [9.465, 5.966, 11.36], [4.932, 5.436, 18.771], [5.481, 0.152, 18.582], [3.362, 3.746, 18.921], [10.463, 7.763, 15.193], [3.4, 1.261, 17.743], [2.107, 3.489, 16.65], [6.77, 4.285, 18.314], [6.111, 2.147, 12.232], [2.528, 5.802, 15.064], [3.608, 9.206, 18.519]]}, "structure_after_r2SCAN": {"cell_angstrom": [10.5, 10.5, 30.0], "elements": "O O O O O O Si Si O Si Si O Si Si O O O Si O O O O O Si O Si O O O O O O Si O O Si Si Si O Si O O O O Si O O O Si O O Si Si Si O Si O O O Si O Si O O O Si O O O Si O O O Hf O Hf O O Hf O O O O O Hf Hf O O O O O O Hf O Hf O O O O Hf O O O O O O Hf Hf Hf Hf O O Hf O O O Hf Hf O O O Hf O O O Hf Hf Hf O Hf O O O Hf Hf O O Hf O O O O O Hf O O Y Rb Y Y O Rb O O Y O O O Y O O Y", "tags": "010010110101110000001111100001100101110110010101000011100010001111111111211221122212122212112112111122211112121122222122212122222121121112112111111111111111111111", "positions_angstrom": [[6.141, 8.973, 7.769], [0.546, 1.698, 12.667], [9.391, 1.949, 9.529], [10.166, 5.298, 6.723], [1.022, 7.872, 10.386], [6.963, 2.756, 8.882], [8.35, 3.174, 9.653], [0.927, 8.538, 16.345], [1.742, 6.793, 5.951], [5.02, 1.024, 11.898], [8.683, 5.002, 7.329], [9.024, 0.37, 11.603], [7.019, 5.288, 14.788], [6.354, 9.055, 15.834], [5.403, 3.307, 6.924], [3.148, 7.397, 8.128], [1.824, 9.548, 8.452], [3.17, 6.574, 6.723], [3.683, 3.306, 8.902], [4.172, 9.455, 9.519], [5.511, 9.992, 11.473], [9.335, 0.22, 14.161], [7.181, 3.985, 13.715], [3.364, 3.279, 10.484], [1.3, 7.045, 12.804], [0.199, 6.823, 6.474], [8.494, 9.266, 7.045], [4.538, 7.1, 5.995], [6.724, 8.22, 5.474], [4.101, 1.888, 10.875], [2.751, 2.894, 13.556], [7.877, 6.436, 7.108], [0.592, 8.653, 9.039], [1.857, 3.226, 11.055], [10.077, 9.801, 9.523], [9.053, 0.419, 10.012], [1.532, 8.33, 11.916], [4.508, 8.788, 10.948], [7.638, 0.006, 9.284], [6.906, 3.59, 12.203], [5.161, 8.422, 16.768], [3.407, 5.007, 6.975], [8.854, 4.558, 8.903], [0.568, 4.339, 13.126], [5.357, 8.448, 6.412], [8.145, 6.339, 14.31], [4.016, 9.436, 6.754], [4.041, 0.599, 13.098], [8.147, 7.855, 6.263], [7.968, 3.675, 6.644], [6.979, 1.038, 6.936], [7.304, 10.127, 7.757], [3.378, 1.485, 14.256], [5.16, 5.63, 10.461], [7.795, 8.611, 16.43], [4.506, 4.257, 7.891], [0.11, 7.644, 7.876], [5.345, 5.358, 8.804], [5.147, 7.256, 10.77], [3.329, 9.028, 8.203], [9.567, 7.525, 5.495], [6.842, 2.643, 7.272], [8.233, 3.412, 11.242], [0.403, 10.067, 16.41], [3.152, 8.638, 11.825], [10.166, 0.357, 12.843], [3.858, 4.787, 10.948], [2.312, 0.754, 15.128], [6.309, 4.908, 11.361], [1.374, 3.059, 12.63], [0.677, 9.615, 12.393], [4.606, 2.157, 15.064], [10.634, 3.359, 24.487], [3.869, 4.021, 15.532], [8.935, 10.259, 18.472], [10.632, 10.05, 22.962], [5.382, 8.931, 22.674], [7.164, 5.344, 20.608], [5.142, 6.371, 20.32], [5.381, 6.209, 22.475], [5.383, 3.68, 22.665], [7.13, 3.36, 24.484], [5.027, 3.622, 17.005], [8.882, 8.935, 22.669], [5.247, 1.054, 20.41], [7.132, 4.798, 22.955], [10.634, 6.166, 24.427], [10.63, 0.916, 24.438], [6.966, 10.302, 20.832], [1.881, 8.93, 22.67], [0.272, 7.456, 20.399], [10.64, 4.918, 20.861], [1.881, 7.457, 24.059], [1.404, 2.337, 18.936], [0.884, 5.853, 14.474], [8.883, 3.684, 22.673], [10.413, 2.182, 16.827], [2.538, 8.435, 16.326], [0.302, 10.296, 20.83], [7.241, 9.332, 19.172], [5.39, 0.958, 22.478], [8.882, 6.212, 22.472], [3.629, 8.606, 24.489], [7.464, 2.241, 17.172], [0.303, 7.806, 17.662], [3.286, 7.396, 19.784], [5.586, 1.575, 17.079], [1.882, 2.21, 24.063], [9.081, 6.085, 20.338], [5.381, 7.459, 24.062], [1.826, 5.064, 18.658], [5.364, 5.507, 14.77], [10.634, 4.796, 22.956], [3.632, 6.163, 24.431], [1.886, 6.207, 22.473], [10.63, 8.607, 24.486], [3.632, 10.044, 22.961], [10.408, 9.102, 19.259], [7.131, 6.166, 24.43], [7.132, 8.608, 24.487], [8.883, 0.964, 22.478], [1.964, 0.948, 20.342], [1.884, 3.677, 22.669], [10.526, 5.099, 16.087], [3.633, 3.357, 24.486], [3.633, 4.796, 22.956], [8.881, 7.462, 24.057], [5.384, 2.212, 24.06], [3.634, 0.915, 24.43], [0.429, 3.956, 17.722], [1.878, 0.957, 22.48], [8.565, 7.758, 19.253], [5.761, 8.052, 19.509], [7.132, 10.05, 22.962], [1.675, 1.135, 17.065], [3.56, 2.2, 20.602], [5.741, 2.535, 19.195], [8.882, 2.212, 24.064], [3.567, 5.017, 20.848], [1.697, 10.125, 18.675], [7.136, 0.917, 24.438], [3.671, 10.195, 20.619], [9.225, 5.01, 18.5], [1.839, 6.143, 20.358], [5.84, 8.538, 14.378], [7.401, 5.108, 16.352], [8.833, 0.655, 16.364], [7.914, 8.585, 12.889], [8.972, 6.705, 16.65], [4.118, 7.482, 15.11], [6.446, 0.177, 15.842], [9.593, 5.888, 11.4], [5.17, 5.31, 18.741], [5.72, 0.026, 18.535], [3.603, 3.615, 18.927], [10.679, 7.653, 15.173], [3.625, 1.158, 17.706], [2.32, 3.373, 16.606], [6.998, 4.146, 18.316], [6.205, 2.11, 12.176], [2.732, 5.702, 14.998], [3.846, 9.071, 18.511]]}, "run_times": ["melt and quench of 2 cells with the learned potential PET-MAD, 64 runs (162 atoms): 2,376 to 4,956 s each on 4 vCPUs (AMD EPYC, Intel Xeon).", "r²SCAN relaxation, 126 runs (162 atoms): 130 to 880 s each on 16 vCPUs (AMD EPYC, Intel Xeon).", "HSE06 single point, 4 runs (162 atoms): 788 to 1,684 s each on 16 vCPUs (Intel Xeon)."]}